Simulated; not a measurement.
{"formula": "As2S3", "space_group": "P2_1/c", "property": "band gap under pressure", "method": {"name": "r²SCAN+rVV10, from cells of slightly less and more volume with the shape and atoms relaxed, at 0 K", "program": "dft", "known_error": "In our tests of r²SCAN on nine mostly stiff crystals without moments, the gap's dE/d ln V was on average 1.0 eV from the measured one and its dE/dP 7 meV per GPa, though a soft crystal's error per GPa can be many times that."}, "notes": ["Its molecules, chains or layers are only weakly bound to one another, so the modulus, and any slope per GPa, is rough.", "The remaining notes are on the crystal's structure and ground state.", "The gap in r²SCAN+rVV10 is typically 20 to 30% too narrow, by our tests."], "values": {"gap_slope_with_pressure_meV_per_GPa": -169, "gap_slope_with_log_volume_eV": 2.57, "least_direct_gap_slope_with_log_volume_eV": 2.15, "hydrostatic_bulk_modulus_GPa": 15.2}, "measured": ["The measured slope of the gap with pressure is −140 meV/GPa, from the optical gap (quoted by Cuenca-Gotor et al., arXiv:1907.11227, 2019).", "The measured bulk modulus is 13.3 GPa, at room temperature, by x-ray diffraction under pressure, on a powder (Cuenca-Gotor et al., arXiv:1907.11227, 2019).", "Crystals usually soften as they warm, so a modulus that is measured at room temperature tends to lie below the true one at 0 K.", "Measured: bulk modulus 13.3 GPa (monoclinic alpha (orpiment), 300 K, high-pressure powder XRD).", "Measured: pressure slope of the gap -140 meV/GPa (from the optical gap)."], "structure": {"cell": {"a": 4.28, "b": 9.634, "c": 12.196, "beta": 110.06}, "sites": [["As", "4e", 0.0988, 0.3074, 0.2342], ["As", "4e", 0.3759, 0.179, 0.0129], ["S", "4e", 0.0572, 0.706, 0.1224], ["S", "4e", 0.1669, 0.1027, 0.1516], ["S", "4e", 0.3868, 0.6222, 0.9006]], "relaxed_in": "r²SCAN+rVV10", "starting_structure": "a measured one from the Crystallography Open Database"}, "ground_state": {"method": "r²SCAN+rVV10", "program": "dft", "energy_above_hull_meV_per_atom": 0, "band_gap_eV": 2.08, "magnetic_order": "none"}, "notes_on_the_results": {"notes": ["With 2% less and more volume (steps of 0.02 in ln V), and the shape and atoms relaxed, the pressure changes by +0.32 and −0.29 GPa, which is a bulk modulus of 15.2 GPa. Each 1% of volume changes a by 0.55%, b by 0.49% and c by 0.04%, and the angles too.", "The r²SCAN+rVV10 gap changes by −52 meV when squeezed and by +51 meV when stretched, so dE/d ln V is 2.57 eV and dE/dP is −168.9 meV per GPa.", "The least direct gap changes by −45 meV when squeezed and by +41 meV when stretched, so its dE/d ln V is 2.15 eV and its dE/dP is −141.4 meV per GPa."]}, "run_times": {"this_property": ["r²SCAN+rVV10 relaxation in a fixed cell, 7 runs (20 atoms, 84 k-points): from 13 s (1 step) to 2.2 min (6 steps) on 16 vCPUs, summing to 6.9 min.", "r²SCAN+rVV10 single point with band energies, 3 runs (20 atoms, 20 k-points, bands at 30 k-points): 8 to 21 s each on 16 vCPUs, summing to 45 s.", "Together these used 2.0 vCPU-hours."]}}